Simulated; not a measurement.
{"formula": "C10H17N3O4", "space_group": "P2_1", "property": "band gap", "method": {"name": "HSE06, without phonons or spin–orbit coupling, but for the values that name the coupling", "program": "dft", "known_error": "In our tests on crystals of molecules or rare-gas atoms, HSE06's gap was 2 to 4.6 eV narrower than our G₀W₀'s and 3.8 narrower than one measured band gap, though 0.3 above one edge of absorption."}, "notes": ["HSE06's band edges were sought on its k-mesh, at points where the ground state's bands lie at or near their edges, and where its own levels pointed to a narrower gap. So a place that symmetry doesn't fix is usually taken from those bands, and is only rough.", "Coordinates of k are in the reciprocal axes of the conventional cell."], "values": {"band_gap_eV": 6.19, "gap_type": "indirect, but nearly direct", "valence_top_at": "near k = (0.09, 0, −0.37)", "conduction_bottom_at": "Γ", "least_direct_gap_eV": 6.21, "least_direct_gap_at": "Γ", "band_gap_with_spin_orbit_eV": 6.19}, "structure": {"cell": {"a": 6.429, "b": 8.681, "c": 10.091, "beta": 104.01}, "sites": [["C", "2a", 0.0311, 0, 0.4547], ["C", "2a", 0.0803, 0.0381, 0.0288], ["C", "2a", 0.0953, 0.1802, 0.1245], ["C", "2a", 0.187, 0.4408, 0.5306], ["C", "2a", 0.1409, 0.1292, 0.273], ["C", "2a", 0.2403, 0.535, 0.7588], ["C", "2a", 0.1911, 0.8687, 0.4599], ["C", "2a", 0.2167, 0.0799, 0.9296], ["C", "2a", 0.3079, 0.4047, 0.677], ["C", "2a", 0.3578, 0.21, -0.001], ["H", "2a", 0.0526, 0.7485, 0.9018], ["H", "2a", 0.0851, 0.5148, 0.0233], ["H", "2a", 0.1465, 0.9369, 0.0891], ["H", "2a", 0.0989, 0.0864, 0.5318], ["H", "2a", 0.1716, 0.3417, 0.4628], ["H", "2a", 0.1189, 0.1244, 0.8327], ["H", "2a", 0.2669, 0.5329, 0.4884], ["H", "2a", 0.2448, 0.5024, 0.8636], ["H", "2a", 0.2552, 0.2945, 0.709], ["H", "2a", 0.3411, 0.6365, 0.7599], ["H", "2a", 0.3341, 0.3615, 0.1546], ["H", "2a", 0.3129, 0.9839, 0.9084], ["H", "2a", 0.3198, 0.637, 0.2876], ["H", "2a", 0.384, 0.951, 0.6381], ["H", "2a", 0.4808, 0.4014, 0.6898], ["H", "2a", 0.4213, 0.6457, 0.1632], ["H", "2a", 0.458, 0.7742, 0.5865], ["O", "2a", 0.166, 0.7748, 0.3647], ["O", "2a", 0.3239, 0.1375, 0.3483], ["O", "2a", 0.3911, 0.5738, 0.2316], ["O", "2a", 0.4809, 0.7604, 0.0325], ["N", "2a", -0.0199, 0.0688, 0.3184], ["N", "2a", 0.2761, 0.2652, 0.1001], ["N", "2a", 0.3456, 0.8591, 0.5745]], "relaxed_in": "r²SCAN+rVV10", "starting_structure": "a measured one from the Crystallography Open Database"}, "ground_state": {"method": "r²SCAN+rVV10", "program": "dft", "energy_above_hull_meV_per_atom": 117, "band_gap_eV": 5.02, "magnetic_order": "none"}, "notes_on_the_results": {"notes": ["At their nearest, the two edges' k-points lie 0.23 Å⁻¹ apart.", "Spin–orbit coupling doesn't change the gap in r²SCAN on this structure, and so is taken not to change HSE06's.", "The remaining notes are on the crystal's structure and ground state.", "Its volume ends 8% smaller than in the measured structure from which it began. The calculation leaves out thermal and zero-point expansion."]}, "run_times": {"this_property": ["HSE06 single point with band energies (68 atoms, 12 k-points, bands at 7 k-points): 70 s on 16 vCPUs (Intel Xeon).", "r²SCAN single point, 2 runs (68 atoms): 7 s (24 k-points) and 15 s (72 k-points) on 16 vCPUs (AMD EPYC).", "r²SCAN single point with band energies, 2 runs (68 atoms, 24 k-points): 23 s (bands at 16 k-points) and 27 s (bands at 57 k-points) on 16 vCPUs.", "r²SCAN+SOC single point with band energies (68 atoms, 24 k-points, with a search for the band edges over many further k-points): 1.8 min on 16 vCPUs (AMD EPYC).", "Together these used 67 vCPU-minutes.", "Of these, the runs added for a study of the band edges with spin–orbit coupling (methods run: r²SCAN, r²SCAN+SOC) used 48 vCPU-minutes.", "A calculation may also rest on runs that weren't added for it."]}}